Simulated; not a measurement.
{"material": "amorphous In₉₂Mg₈ oxide", "nominal_atomic_percent": {"In": 37.4, "Mg": 3.25, "O": 59.35}, "how_its_cells_were_made": "The learned potential PET-MAD-S 1.6 cooled 6 melts of about 102 atoms (starting temperature 3000 to 3400 K) at 67 to 620 K/ps, with its pressure corrected to DFT's, to 45% of their starting temperature, and then to 300 K in a few ps. VASP, in r²SCAN+rVV10 without spin, then relaxed each glass's atoms and volume at 0 K. Springs kept the hot anions from pairing. So fast a quench leaves more disorder than a real glass has, and the composition may really crystallise or unmix.", "cell": "Number 5 of 6. One cell's values scatter about the glass's.", "atoms_in_the_cell": {"In": 38, "Mg": 3, "O": 60}, "structure": {"method": "A learned potential's quench, last relaxed in r²SCAN+rVV10 by our DFT code.", "cubic_cell_side_angstrom": 10.973, "positions_angstrom": {"In": [[3.11, 5.91, 5.72], [0.16, 7.96, 7.64], [9.43, 6.61, 1.96], [2.33, 2.51, 5.95], [0.93, 9.31, 1.42], [8.54, 9.23, 2.96], [5.48, 8.58, 4.28], [8.41, 5.48, 9.34], [9.26, 3.48, 0.95], [6.06, 10.15, 9.28], [8.98, 8.99, 9.91], [3.3, 5.25, 9.57], [10.42, 0.97, 3.55], [0.16, 4.75, 6.64], [0.47, 7.6, 4.48], [7.92, 2.86, 5.6], [10.54, 0.43, 6.69], [3.87, 1.96, 9.06], [8.18, 6.37, 5.62], [6.6, 5.54, 2.98], [3.96, 10.69, 0.97], [0.5, 6.08, 10.36], [7.59, 1.66, 8.59], [0.41, 3.03, 9.12], [4.47, 2.81, 3.23], [7.08, 1.06, 2.71], [2.44, 10.74, 4.03], [8.26, 9.57, 6.38], [5.76, 7.41, 7.64], [3.18, 9.23, 6.66], [1.23, 10.75, 9.62], [5.28, 0.9, 5.94], [6.25, 3.54, 0.11], [1.47, 4.73, 3.07], [5.58, 4.46, 6.78], [6.21, 7.56, 0.31], [1.45, 2.34, 1.05], [3.3, 7.25, 1.86]], "Mg": [[9.83, 4.09, 3.81], [3.06, 8.23, 9.62], [9.22, 0.62, 0.29]], "O": [[3.45, 1.53, 4.47], [10.73, 5.87, 3.47], [10.62, 10.06, 10.84], [1.02, 3.89, 4.95], [2.46, 9.59, 10.87], [6.34, 2.61, 7.06], [9.02, 0.13, 2.16], [7.67, 2.12, 1.0], [10.53, 8.55, 2.81], [2.63, 1.23, 10.61], [3.06, 9.34, 2.48], [8.0, 7.19, 3.58], [6.24, 2.0, 4.41], [5.51, 4.12, 2.01], [7.95, 3.42, 9.73], [4.64, 3.73, 9.73], [9.78, 7.7, 5.97], [6.88, 8.11, 5.95], [10.94, 3.22, 2.33], [7.21, 5.79, 7.58], [1.28, 7.15, 1.09], [9.75, 5.4, 0.24], [5.68, 1.19, 9.62], [5.35, 7.27, 2.54], [5.46, 9.5, 0.22], [4.3, 7.58, 5.78], [1.72, 9.27, 8.17], [4.33, 10.15, 5.17], [8.09, 10.91, 9.83], [1.6, 4.17, 10.53], [1.59, 9.21, 5.22], [0.75, 1.18, 8.24], [1.14, 0.4, 2.32], [3.58, 1.17, 7.2], [9.08, 1.88, 7.11], [10.32, 4.74, 8.56], [6.9, 5.65, 10.88], [9.28, 4.56, 5.67], [9.44, 10.51, 4.96], [8.91, 2.32, 3.89], [10.56, 2.07, 10.84], [4.3, 5.8, 7.73], [6.66, 4.95, 5.0], [9.81, 9.72, 7.83], [8.45, 4.74, 2.48], [4.46, 8.94, 8.35], [6.76, 10.06, 3.57], [5.01, 1.17, 1.94], [8.31, 8.19, 0.94], [3.95, 4.04, 5.41], [2.52, 6.45, 3.68], [6.74, 10.83, 7.22], [4.07, 6.89, 10.86], [1.9, 6.74, 9.03], [0.87, 1.02, 5.18], [1.85, 3.71, 7.65], [7.04, 8.21, 9.23], [9.94, 7.26, 9.25], [1.2, 6.56, 6.3], [2.78, 3.46, 2.18]]}}, "density": {"method": "The volume that VASP's r²SCAN+rVV10 gave after the learned potential's quench.", "known_error": "It was 4% from the measured density (root mean square) in 45 oxide glasses and dense films.", "g_per_cm3": 6.78}, "thermal_conductivity": {"method": "Calculated by the harmonic theory of Allen and Feldman, in r²SCAN+rVV10 without spin, by our plane-wave PAW DFT code. That relaxed the cell's atoms again at its volume, to 0.003 eV/Å, and found its force constants by perturbation theory, at 500 eV and Γ. They were interpolated to 4×4×4 wavevectors, with the long-ranged forces of the Born charges. A mode's diffusivity sums its couplings to the others by the heat flux, and we gave that sum's delta function a Gaussian's standard deviation of 1 meV, which is four spacings of the lower half of the modes. The modes have Bose–Einstein statistics, and the structure is frozen at every temperature. Anharmonicity, the long free paths of sound waves, any electrons' heat and a film's interfaces are left out.", "known_error": "It usually reads low, and it failed its check on films. For about 55 bulk oxide glasses at room temperature, it gave a median 0.8 of the measured value, and 0.65 to 1.1 for eight in ten. About a quarter of those were measured as diffusivities, which we multiplied by our own heat capacities. For 19 oxide and nitride films the median was 0.8 too, but that range was 0.5 to 1.6, and it predicted the changes between one laboratory's films no better than assuming none. In–Zn and In–Ga–Zn oxides read 0.45 to 0.75, and no oxide of Hf or Zr could be checked. Other temperatures are nearly unchecked, and the cold values can be much lower still, as Si₃N₄'s was at 100 K.", "at_300_k_w_per_m_k": 0.795, "along_x_y_and_z_at_300_k_w_per_m_k": [0.822, 0.81, 0.753], "by_temperature_w_per_m_k": {"100 K": 0.44, "150 K": 0.582, "200 K": 0.681, "250 K": 0.749, "300 K": 0.795, "400 K": 0.85, "500 K": 0.88, "600 K": 0.897}}, "dielectric_response": {"method": "Perturbation theory in r²SCAN+rVV10 by our DFT code, on a shifted 2×2×2 mesh, with the ions' part from the harmonic modes at Γ. One soft mode can dominate that part in a cell.", "known_error": "These weren't themselves checked against measurements. In 356 oxide cells both constants were a median 2% above those of a method in VASP, whose static constant erred by about 25% against measured oxides. That one was 1.6 to 1.8 times too high for five of nine films with much La or Zr, and only 0.4 to 0.6 of the four highest measured constants, those of Nb₂O₅, SrTa₂O₆, LaLuO₃ and a bismuth borate.", "electronic_dielectric_constant": 4.5, "static_dielectric_constant": 17.6, "mean_born_charges_e": {"In": 3.26, "Mg": 2.05, "O": -2.16}}, "notes_on_the_results": {"remarks": ["2 of the 6 melts showed Bragg peaks at first, and ended amorphous only when cooled again, faster."]}, "run_times": ["r²SCAN+rVV10 relaxation, perturbation theory with a field and Allen–Feldman sums in our DFT code (101 atoms): 623 s on 16 vCPUs (AMD EPYC)."]}